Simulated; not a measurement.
{"formula": "CdTeO3", "space_group": "Pnma", "property": "the gap and the moments in HISS, a hybrid with two range separations", "method": {"name": "a middle-range hybrid, starting from the crystal as relaxed in r²SCAN", "program": "dft", "run_in": "HISS", "in_general": "HISS has exact exchange only at middle range (Lucero et al., 2012). Spin–orbit coupling and zero-point motion are left out. Allowing for those, in our tests it usually beat HSE06 in main-group semiconductors above 1.5 eV (tetrahedral ones mostly within 0.3), copper and silver halides, and wide-gap ionic crystals, though there it stays too narrow. Narrower gaps were too wide, and transition-metal oxides' by up to 3 eV. The DFT code gives the levels and the moments, and our own scripts find the band edges among them.", "caveats": ["The authors of HISS fitted its three parameters partly to the band gaps of a small set of solids, and this crystal may have been among them."]}, "notes": ["The DFT code calculated the crystal as relaxed in r²SCAN, with no atom moved, in HISS, which has exact exchange only at middle range, on PBE: at most 36%, where two electrons are 0.8 Å apart, and none where they meet or are far apart."], "structure": {"cell": {"a": 7.493, "b": 14.566, "c": 11.082}, "sites": [["Cd", "8d", 0.0346, 0.0008, 0.2331], ["Cd", "8d", 0.216, 0.1327, 0.9781], ["Te", "4c", 0.1935, 0.25, 0.2311], ["Te", "4c", 0.4218, 0.25, 0.7304], ["Te", "8d", 0.1947, 0.085, 0.5008], ["O", "4c", 0.1543, 0.25, 0.8522], ["O", "4c", 0.3479, 0.25, 0.0971], ["O", "8d", 0.0195, 0.6501, 0.3327], ["O", "8d", 0.0569, 0.1519, 0.1712], ["O", "8d", 0.083, 0.5965, 0.0772], ["O", "8d", 0.1358, 0.5207, 0.5915], ["O", "8d", 0.2338, 0.5085, 0.8685]], "relaxed_in": "r²SCAN", "starting_structure": "a measured one from the Crystallography Open Database"}, "values": {"band_gap_by_HISS_in_eV": 4.43, "excess_of_the_least_direct_gap_over_the_band_gap_by_HISS_in_eV": 0.06}, "notes_on_the_results": {"notes": ["Band gap (HISS): 4.43 eV, indirect, from Γ to the zone-boundary point k = (0, 0.5, 0.5). The least direct gap is 4.49 eV, at Γ. r²SCAN's own gap is 3.07 eV, from Γ to a point near k = (0.29, 0, 0), and its least direct gap is 3.16 eV. Here k is in the reciprocal axes of the conventional cell."]}, "run_times": {"this_calculation": ["HISS single point with band energies (80 atoms, 4 k-points, bands at 3 k-points): 77 min on 32 vCPUs (AMD EPYC)."]}}